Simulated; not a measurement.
{"formula": "K3NaU2S6", "space_group": "C2/m", "property": "magnetic ground state among collinear orders", "method": {"name": "r²SCAN+rVV10", "program": "dft", "known_error": "On compounds of Ce, Yb and the actinides in our tests, it told rightly whether a magnet has a net moment or is an antiferromagnet in 29 of 41, and gave moments to 30 of 43 that have no magnetic order. Its competing phases and elements may have used any of our builds. Put on one zero, their energies agreed within 0.13 meV per atom in nine of ten, but about one magnetic run in fifty ended in another state."}, "notes": ["The moments are spins alone, and a site's is that within a sphere whose radius is about 0.4 of its atom's shortest bond.", "A label such as S1 counts that element's sites, in the structure's order.", "The values with spin–orbit coupling rest on a further run, with no atom moved and the spins started along c. All the others leave it out. A small change in an actinide's spin doesn't show that the coupling matters little.", "The polarisation is averaged over about 0.1 eV.", "A partly filled 5f shell has several states in r²SCAN, and a calculation can end in one that is up to 0.1 eV per atom above the lowest, with another gap and another ranking of the magnetic orders.", "The moments on uranium are the spins alone, without the orbital moment, which opposes the spin and is usually as large or larger. The real moments on uranium, and their order, may be quite different, or they may vanish.", "The ground state's two gaps alone don't show whether spin–orbit coupling has inverted the bands.", "r²SCAN+rVV10 can give a metal moments that are too large, or that the real one lacks, and can choose the wrong order."], "caution": "Some of these results are doubtful; see the notes after them.", "structure": {"cell": {"a": 7.078, "b": 12.249, "c": 7.603, "beta": 107.99}, "sites": [["K", "2a", 0, 0, 0], ["K", "4g", 0, 0.3428, 0], ["Na", "2d", 0, 0.5, 0.5], ["U", "4h", 0, 0.1674, 0.5], ["S", "4i", 0.2115, 0, 0.7028], ["S", "8j", 0.2481, 0.3209, 0.7068]], "relaxed_in": "r²SCAN+rVV10", "starting_structure": "a calculated one from the Alexandria database"}, "values": {"magnetic_order": "ferromagnetic", "kind_of_order_is_decided_in_this_method": false, "net_moment_μB_per_formula_unit": 4.0, "magnetisation_T": 0.15, "site_moments_μB": {"U": 1.94, "S1": -0.07, "S2": -0.07}, "spin_polarisation_at_fermi_level_percent": 100, "whole_band_gap_of_the_insulating_spin_eV": 3.33, "with_spin_orbit": {"sizes_of_spin_moments_μB": {"U": 1.8}, "net_spin_moment_μB_per_formula_unit": 3.76}, "without_it_on_the_same_k_points": {"sizes_of_spin_moments_μB": {"U": 1.94}, "net_spin_moment_μB_per_formula_unit": 4.0}, "list_of_orders": [{"order": "spins opposed in none of the U–U pairs at 4.08 Å, none at 4.10 Å and all at 7.60 Å", "energy_meV_per_magnetic_atom": -39}, {"order": "parallel spins", "energy_meV_per_magnetic_atom": 0}, {"order": "spins opposed in half of the U–U pairs at 4.08 Å, none at 4.10 Å and none at 7.60 Å", "energy_meV_per_magnetic_atom": 25}, {"order": "spins opposed in half of the U–U pairs at 4.08 Å, none at 4.10 Å and all at 7.60 Å", "energy_meV_per_magnetic_atom": 25}, {"order": "spins opposed in all of the U–U pairs at 4.08 Å, all at 4.10 Å and none at 7.60 Å", "energy_meV_per_magnetic_atom": 99}]}, "ground_state": {"method": "r²SCAN+rVV10", "program": "dft", "energy_above_hull_meV_per_atom": 0}, "notes_on_the_results": {"notes": ["By their coarse meshes of k-points, the list's energies can be several meV off.", "The magnetic order is undecided, since the lowest states are too close to rank with confidence. One of them has opposed spins and no net moment, and the values are for another.", "This is the lowest state found from 13 collinear starts. The list's distances and energies, per U, are from rougher runs with fewer k-points, on the structure relaxed from parallel spins. With the full k-points, and relaxed only where that promised a gain, the best other state lies within 0.1 meV per U of it. The list leaves out further states, from +28 up.", "The rougher runs and the final ones disagree by far more than their k-points explain, so they probably reached different fillings of the orbitals. So the differences from parallel spins in the list aren't couplings of the spins, and the order is in doubt.", "It is a half-metal, with its gap in the minority spin. r²SCAN puts the filled 5f levels of uranium too high and the empty ones too low, which can close a gap, and then makes its magnetic order and spin polarisation unreliable.", "The ground state's bands, in r²SCAN+rVV10, touch or overlap only slightly, and that functional can close a real gap."]}}